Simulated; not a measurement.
{"formula": "BaSr2SnS4", "space_group": "Imma", "property": "relaxed structure and formation energy", "method": {"name": "r²SCAN+rVV10", "program": "dft", "known_error": "On compounds with a large volume per atom in our tests, it missed measured formation enthalpies by 0.06 eV per atom and volumes by 1.7% on average. Its competing phases and elements may have used one too. Put on one zero, their energies agreed within 0.13 meV per atom in nine of ten, but about one magnetic run in fifty ended in another state."}, "notes": ["A learned potential took the relaxation's first steps, and DFT finished it. No distortion of lower symmetry was looked for, except any that an order of spins or orbitals brings, so the crystal may be unstable against one.", "The values with spin–orbit coupling rest on a further run, with no atom moved. All the others leave it out.", "The hull is built from a list of measured and predicted phases of these elements, in the same method. Most of those were relaxed by a learned potential and then loosely by DFT, which in a few left the potential's cell as it was.", "A label such as Sr1 counts that element's sites, in the structure's order.", "Our list of phases has no other structure of this formula, so none was compared.", "The gap in r²SCAN+rVV10 is typically 20 to 30% too narrow, by our tests."], "values": {"formation_energy_eV_per_atom": -1.924, "energy_above_hull_meV_per_atom": 86, "cohesive_energy_eV_per_atom": 4.66, "band_gap_eV": 2.23, "gap_is_direct": false, "least_direct_gap_eV": 2.33, "density_g_per_cm3": 4.14, "volume_Å3_per_atom": 28.03, "magnetic_order": "none", "formation_energy_with_spin_orbit_eV_per_atom": -1.921, "band_gap_with_spin_orbit_eV": 2.23, "least_direct_gap_with_spin_orbit_eV": 2.29, "dimensions_of_bonding": 3, "is_polar": false, "nearest_neighbours_Å": {"Sr–S": 2.97, "Sn–S": 3.03, "Ba–S": 3.1}, "neighbours": {"Ba": "6 S at 3.10 Å [BaS₆ octahedron]", "Sr1": "6 S at 3.05 Å [SrS₆ octahedron]", "Sr2": "6 S (2 at 2.97 and 4 at 2.98 Å) [SrS₆ octahedron]", "Sn": "6 S at 3.03 Å [SnS₆ octahedron]", "S1": "3 Sr (2 at 2.98 and 1 at 3.05 Å), 1 Sn at 3.03 Å and 2 Ba at 3.10 Å", "S2": "3 Sr (1 at 2.97 and 2 at 3.05 Å), 2 Sn at 3.03 Å and 1 Ba at 3.10 Å"}, "lowest_mixture_of_other_formulas": [{"formula": "SrS", "space_group": "Fm-3m", "share_of_atoms": 0.5, "formation_energy_eV_per_atom": -2.489, "structure_is_from": "the Materials Project"}, {"formula": "BaSnS2", "space_group": "P2_1/c", "share_of_atoms": 0.5, "formation_energy_eV_per_atom": -1.53, "structure_is_from": "the Materials Project"}], "energy_above_that_mixture_meV_per_atom": 86}, "structure": {"cell": {"a": 8.586, "b": 8.603, "c": 12.142}, "sites": [["Ba", "4c", 0.25, 0.25, 0.25], ["Sr", "4a", 0, 0, 0], ["Sr", "4d", 0.25, 0.25, 0.75], ["Sn", "4b", 0, 0, 0.5], ["S", "8h", 0, 0.0102, 0.7491], ["S", "8i", 0.2484, 0.25, 0.505]], "relaxed_in": "r²SCAN+rVV10", "before_relaxation": {"source": "a calculated one from the Alexandria database", "space_group": "Imma", "cell": {"a": 8.668, "b": 8.674, "c": 12.253}, "sites": [["Ba", "4c", 0.25, 0.25, 0.25], ["Sr", "4a", 0, 0, 0], ["Sr", "4d", 0.25, 0.25, 0.75], ["Sn", "4b", 0, 0, 0.5], ["S", "8h", 0, 0.0105, 0.7493], ["S", "8i", 0.2491, 0.25, 0.5052]]}}, "notes_on_the_results": {"notes": ["Through its 6 S, Ba shares edges with 2 Ba, 6 Sr and 4 Sn, and corners with 6 Sr. Through its 6 S, Sr1 shares edges with 4 Ba, 6 Sr and 2 Sn, and corners with 6 Sn. Through its 6 S, Sr2 shares edges with 2 Ba, 6 Sr and 4 Sn, and corners with 6 Ba. Through its 6 S, Sn shares edges with 4 Ba, 6 Sr and 2 Sn, and corners with 6 Sr.", "The formation energy is relative to bcc Ba, fcc Sr (ferromagnetic in r²SCAN+rVV10, unlike the real metal; the moments lower that metal by about 8 meV per Sr atom), grey Sn and orthorhombic S₈.", "No moments survive from a start with parallel spins.", "The band gap is indirect, from the zone-boundary point k = (0.5, 0, 0.5) to Γ. The least direct gap lies at the zone-boundary point k = (0.5, 0, 0.5). Here k is in the reciprocal axes of the conventional cell."]}, "run_times": {"relaxation_and_ground_state": ["The learned potential PET-MAD, first guess at the structure, which DFT may not use (16 atoms): 9 s on 4 vCPUs (AMD EPYC).", "r²SCAN+rVV10 single point, 2 runs (16 atoms): 10 s (16 k-points) and 18 s (3×3×3 k-mesh, spin-polarised) on 4 vCPUs (AMD EPYC).", "r²SCAN+rVV10 relaxation, 2 runs (16 atoms): 7 s (3×3×3 k-mesh, 5 steps) and 17 s (108 k-points, 2 steps) on 16 vCPUs (AMD EPYC).", "r²SCAN+rVV10 single point with band energies, 3 runs (16 atoms, 3×3×3 k-mesh): from 9 s (bands at 31 k-points) to 16 s (bands at 56 k-points) on 16 vCPUs (AMD EPYC), summing to 35 s.", "r²SCAN+rVV10+SOC single point with band energies (16 atoms, 16 k-points, bands at 9 k-points): 14 s on 16 vCPUs (AMD EPYC).", "Together these used 22 vCPU-minutes."]}}